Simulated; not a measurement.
{"formula": "PNF2", "space_group": "Cmc2_1", "property": "point defect", "of": {"defect": "S on F's site"}, "method": {"name": "HSE06 supercell at one k-point, with the atoms held where r²SCAN+rVV10 left them after a search in PBEsol, and corrected for its size", "program": "VASP 6.6.1, with our DFT code for the band gap and the permittivities, and pydefect 0.10.1 for the correction"}, "notes": ["Charges from +1 to −1 were calculated, in a supercell of 64 atoms whose images lie 9.8 Å apart. There, at one mean-value k-point, away from Γ, VASP relaxed ten defect structures with PBEsol, and then, with r²SCAN+rVV10, the best at each charge that the defect held. A relaxation stops, often at its first step in the second functional, once it is predicted to gain under 4 meV more in the first or 8 meV in the second, and that gain is counted. One that runs out of steps may have up to 50 meV left. The size correction (after Kumagai and Oba) uses a static permittivity of 2.6 to 4.9 by axis.", "Only the nearest neighbours are listed, so longer bonds may be left out.", "The remaining notes are on the crystal's structure and ground state.", "The gap of a halide in r²SCAN+rVV10 is typically 25 to 35% too narrow, by our tests."], "caution": "Some of these results are doubtful; see the notes after them.", "structure": {"cell": {"a": 8.373, "b": 5.143, "c": 4.907}, "sites": [["P", "4a", 0, 0.144, 0], ["N", "4a", 0, 0.0999, 0.3135], ["F", "8b", 0.1399, 0.3279, 0.9304]], "relaxed_in": "r²SCAN+rVV10", "starting_structure": "a calculated one from the Materials Project"}, "values": {"host_band_gap_eV": 7.66, "stable_charges": [1, 0, -1], "transition_levels": [{"charges": "+1/0", "above_valence_band_eV": 2.17, "below_conduction_band_eV": 5.49}, {"charges": "0/-1", "above_valence_band_eV": 3.26, "below_conduction_band_eV": 4.4}]}, "ground_state": {"method": "r²SCAN+rVV10", "program": "our DFT code", "energy_above_hull_meV_per_atom": 0, "magnetic_order": "none"}, "notes_on_the_results": {"notes": ["VASP then ran HSE06 on three of the defect's structures and on the perfect cell, with the atoms held. Those are the states that were stable in r²SCAN or might become so, and the hybrid hasn't tested any other charge. The valence-band top is the perfect cell's highest level, moved by r²SCAN's step from its k-point to the true top, and the gap of 7.7 eV is HSE06's by our DFT code.", "As the Fermi level rises through the gap, the defect's charge goes from +1 to 0, then −1. (+1/0) lies 2.17 eV above the valence-band top and 5.49 eV below the conduction-band bottom. (0/−1) lies 3.26 eV above the valence-band top and 4.40 eV below the conduction-band bottom.", "Counting from the valence-band top, the study from r²SCAN+rVV10's energies, in the same gap, has (+1/0) at 1.95 eV; (0/−1) at 3.30 eV.", "At a charge of −1, it has 1 P at 1.91 Å, where F had 1 P at 1.54 Å, and lies 0.4 Å off the site. At a charge of 0, with one unpaired electron and 78% of the atoms' spin on one S, it has 1 P at 2.02 Å, where F had 1 P at 1.54 Å, and lies 0.4 Å off the site. At a charge of +1, it has 1 N at 1.76 Å, where F had 1 P at 1.54 Å (of which 1 P is now 2.16 Å away), and lies 0.9 Å off the site, and one F atom has moved 0.8 Å towards the defect's site.", "HSE06 often makes so wide a gap too narrow, by a few tenths of an eV or, in the widest, by over 2 eV, so levels may lie further from one edge or both than is given, and one just inside the true gap may be missed."], "on_the_method": {"known_error": "Only two deep acceptors' levels were checked, which were 0.06 and 0.13 eV deeper than measured."}}, "run_times": {"this_property": ["Our DFT code, r²SCAN single point, 2 runs (8 atoms): 6 s (96 k-points) and 10 s (392 k-points) on 4 vCPUs (AMD EPYC).", "Our DFT code, r²SCAN single point with band energies, 2 runs (8 atoms, 96 k-points): 6 s (bands at 12 k-points) and 12 s (bands at 113 k-points) on 4 vCPUs (AMD EPYC).", "Our DFT code, HSE06 single point with band energies (8 atoms, 64 k-points, bands at 3 k-points): 26 s on 16 vCPUs (AMD EPYC).", "Our DFT code, r²SCAN single point with band energies (8 atoms, 180 k-points, bands at 4 k-points): 5 s on 4 vCPUs (AMD EPYC).", "Our DFT code, r²SCAN DFPT Γ-point phonons, permittivity and Born charges with their ground state (8 atoms, 96 k-points, further k-points of its own for the field's response): 13 s on 16 vCPUs (AMD EPYC).", "pydefect, finite-size charge corrections, 11 runs: 2 s each on 4 vCPUs (AMD EPYC), summing to 22 s.", "Its runs, timed or not, include those on the perfect crystal, and the semilocal search for the defect's structures."]}}